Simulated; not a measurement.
{"material": "amorphous HfAl₂O₅", "defect": "Mg in place of Al", "method": "These results are calculated by density functional theory, in the hybrid HSE06 unless a key names another functional. The film is modelled by 6 periodic cells, with no surface, which were chosen from 8 for a low energy and a wide gap. First the learned potential PET-MAD-S 1.6 quenched them from the melt at about 70 K/ps, with springs to keep hot anions from pairing. r²SCAN then aged each by keeping whichever of over 100 local disturbances lowered it, and r²SCAN+rVV10 relaxed it to zero stress. Plain r²SCAN then relaxed its atoms once more. Each site is a random Al atom of a cell. The film only relaxes about the defect, and isn't melted or annealed with it, so an impurity that was there during growth may be bonded otherwise. Our plane-wave PAW DFT code relaxed each charge at fixed volume and spin, first in r²SCAN (500 eV) from distorted starts and from the neighbouring charges' structures, and then in HSE06 (450 eV) from the best of those, at the k-point (¼, ¼, ¼), with Γ too for the band edges. Spin–orbit coupling and zero-point motion are left out. Charged cells have Kumagai and Oba's correction, and vertical levels that of Gake et al., both in our own code, with the film's dielectric constants from perturbation theory in r²SCAN, at Γ in one to three of its cells.", "known_error": "In our tests, mostly on vacancies, H and main-group guests in oxides and nitrides, a site's thermodynamic level in HSE06 moved by 0.05 eV in VASP at the same structures (root mean square), by 0.2 in a cell four times as large, and by 0.2 with 60% more starts, which moved a mean of six sites by 0.1. Most hardly moved, and a few by 1 eV or more. Those starts moved HSE06's vertical levels by 0.4 eV, and formation energies in both HSE06 and r²SCAN by 0.2, apart from two sites in Si₃N₄. Where we compared them, HSE06's gaps of such cells lay from about 1.5 eV under measured ones (SiO₂ and AlN) to about 1 over (Nb₂O₅), so whether a level near an edge is in a real film's gap isn't settled.", "check_against_measurements": "In HSE06, eleven vertical levels in amorphous oxides were 0.9 eV from measured absorption, photoemission and detrapping energies (root mean square), which misses our bar of 0.6, though an absorption also has the attraction that these leave out. The error in a change was 1.2 eV, against 2.1 for predicting none. HSE06's thermodynamic levels in two silicate glasses failed against redox potentials in melts: under 80% of pairs were in order, and changes were worse than predicting none. A melt compensates each charge and these cells don't, and the errors follow the defect's charge, by about 1 eV for each unit.", "definitions": "A level is the Fermi level at which two relaxed charges are equal in energy, whatever barrier lies between them. A vertical level keeps the atoms of its first charge, and has no attraction between electron and hole. Each method's edges are its own highest filled and lowest empty levels of the same cell with nothing added. They can be tail states, and they and the film's own traps can lie on the miscoordinated atoms that a fast quench leaves. U is the level at which a charge gains an electron less that at which it loses one. It is given only at sites where every carrier is on or beside the defect, and the spin on the Mg changes in both steps with no bond between anions made or broken, so its mean needn't be the difference of the mean levels. A carrier counts as spread if under about half of it lies in a sphere of 15 atoms' volume. So small a cell can't hold a shallow, hydrogen-like state. A state with no unpaired electron is spin-restricted. Each method has its own state of each charge, which is the lowest that it found, except that one with a spread carrier has to be 0.7 eV lower to count, and one with a carrier trapped elsewhere 0.5 eV. Charges that weren't tried can be lower, as the film itself can trap further carriers. A bond is any contact within 0.45 Å of the covalent radii's sum that no third atom bridges at over 80°. Formation energies have the Fermi level at the method's own valence edge, and exchange atoms with hcp Mg and fcc Al. They leave out what the glass itself gained, where undoing the defect shows a gain. If the Mg held all the change, its formal valence would be the charge plus 3. An atom's spin or share is that in its Voronoi cell.", "charges_tried": ["0", "−1"], "site": "2 of 6", "place_angstrom": [8.09, 4.91, 1.52], "bonds_of_the_Al_that_was_there_in_r2scan": "O at 1.83, O at 1.84, O at 1.84, O at 1.91, O at 2.28, O at 2.31 Å", "the_host_cells_atoms_by_number_of_bonds_in_r2scan": {"Al": {"4": 13, "5": 8, "6": 7}, "Hf": {"6": 6, "7": 7, "8": 1}, "O": {"2": 2, "3": 49, "4": 19}}, "structure_before_relaxing_made_from_the_r2scan_host": {"lattice_angstrom": [[10.732, -0.236, -0.228], [-0.23, 10.615, 0.02], [-0.227, 0.023, 10.949]], "positions_angstrom": {"Al1": [4.7, 9.43, 9.65], "Al2": [2.92, 1.14, 8.83], "Al3": [5.49, 3.4, 0.52], "Al4": [5.31, 6.59, 3.25], "Al5": [2.24, 4.52, 8.93], "Al6": [5.73, 9.26, 7.14], "Al7": [6.22, 8.2, 0.74], "Al8": [2.58, 7.55, 4.81], "Al9": [5.25, 9.54, 4.17], "Al10": [9.05, 7.23, 0.06], "Al11": [7.95, 2.32, 3.15], "Al12": [4.5, 2.11, 3.25], "Al13": [7.86, 7.38, 3.32], "Al14": [5.04, 6.18, 6.59], "Al15": [5.91, 1.43, 9.15], "Al16": [9.43, 2.27, 7.7], "Al17": [-0.6, 1.37, 5.15], "Al18": [4.65, 0.27, 1.13], "Al19": [2.67, 4.89, 3.55], "Al20": [5.08, 3.78, 8.22], "Al21": [10.55, 3.86, 3.59], "Al22": [0.62, 2.43, 10.45], "Al23": [1.06, 1.83, 2.57], "Al24": [8.66, 4.99, 9.36], "Al25": [5.43, 4.01, 4.84], "Al26": [6.66, 6.83, 8.88], "Al27": [0.74, 5.28, 6.14], "Hf28": [8.53, -0.19, 9.1], "Hf29": [0.55, 10.45, 7.16], "Hf30": [2.9, 3.01, 6.3], "Hf31": [6.69, 1.67, 5.87], "Hf32": [3.79, 6.57, 0.07], "Hf33": [2.6, 7.97, 8.03], "Hf34": [10.46, 7.96, 4.89], "Hf35": [9.47, 9.7, 1.72], "Hf36": [1.23, 9.52, 10.48], "Hf37": [2.37, 10.08, 3.18], "Hf38": [0.43, 5.35, 0.76], "Hf39": [8.85, 2.06, 0.38], "Hf40": [9.8, 7.6, 8.19], "Hf41": [8.47, 5.2, 6.17], "O42": [7.37, 1.32, 10.04], "O43": [5.61, 3.12, 9.79], "O44": [8.56, 1.0, 2.12], "O45": [9.34, 3.96, -0.15], "O46": [6.26, 10.12, 8.63], "O47": [1.96, 6.53, 0.77], "O48": [9.52, 6.05, 1.44], "O49": [4.96, 7.33, 1.59], "O50": [9.13, 8.64, 3.42], "O51": [10.24, 9.81, 8.72], "O52": [1.07, 6.51, 4.94], "O53": [5.51, 7.72, 10.0], "O54": [2.69, 1.59, 3.19], "O55": [4.2, 3.96, 3.42], "O56": [10.38, 6.22, 6.79], "O57": [1.9, 4.11, 4.96], "O58": [4.45, 4.78, 0.48], "O59": [4.18, 9.16, 7.9], "O60": [0.35, -0.11, 5.1], "O61": [10.02, 4.21, 5.24], "O62": [8.95, 3.92, 7.9], "O63": [4.89, 0.15, 2.99], "O64": [1.16, 4.1, 10.24], "O65": [5.64, 5.45, 8.22], "O66": [8.44, 1.53, 4.71], "O67": [5.61, 9.82, 0.44], "O68": [3.46, 6.46, 3.61], "O69": [-0.24, 8.7, 0.62], "O70": [7.01, 5.95, 2.56], "O71": [1.09, 4.65, 2.64], "O72": [3.33, 3.12, 8.55], "O73": [2.4, 1.25, 7.08], "O74": [1.44, 8.68, 6.45], "O75": [8.18, 8.29, 9.41], "O76": [8.15, 6.2, 7.97], "O77": [7.16, 3.35, 1.19], "O78": [6.3, 2.51, 3.73], "O79": [7.91, 8.2, 1.21], "O80": [7.03, 3.76, 5.82], "O81": [9.57, 8.8, 6.56], "O82": [0.73, 0.12, 2.37], "O83": [0.29, 2.5, 1.15], "O84": [4.73, 2.02, 1.36], "O85": [9.45, 0.06, -0.01], "O86": [5.92, 10.25, 5.67], "O87": [3.42, 6.95, 6.39], "O88": [2.99, 6.09, 9.05], "O89": [5.65, 2.14, 7.56], "O90": [9.93, 6.18, 9.88], "O91": [-0.16, 1.77, 6.82], "O92": [1.49, 4.33, 7.38], "O93": [4.53, 2.18, 5.2], "O94": [6.24, 8.18, 3.67], "O95": [9.89, 1.83, 9.33], "O96": [4.4, 0.63, 9.7], "O97": [8.98, 3.76, 2.75], "O98": [2.82, 10.04, 1.22], "O99": [1.99, 10.06, 8.61], "O100": [8.11, 1.12, 7.39], "O101": [6.15, 7.59, 7.14], "O102": [7.46, 5.95, 10.43], "O103": [1.76, 1.18, 10.21], "O104": [3.13, 8.56, 10.18], "O105": [1.31, 8.53, 3.74], "O106": [0.9, 7.92, 9.18], "O107": [0.13, 2.37, 3.92], "O108": [3.63, 9.02, 4.52], "O109": [5.69, 5.81, 4.9], "O110": [8.69, 6.62, 4.74], "O111": [4.43, 4.34, 6.48], "Mg112": [8.09, 4.91, 1.52]}}, "gap_in_hse06_ev": 5.89, "gap_in_r2scan_ev": 4.81, "levels": [{"charges": "0/−1", "above_valence_edge_in_hse06_ev": 0.98, "below_conduction_edge_in_hse06_ev": 4.91, "above_valence_edge_in_r2scan_ev": 0.3, "notes_on_hse06": ["Here the spin changes on the atoms beside the Mg, and hardly on the Mg itself."]}], "vertical_levels": [{"from_charge": "0", "to_charge": "−1", "above_valence_edge_in_hse06_ev": 2.61, "below_conduction_edge_in_hse06_ev": 3.27}], "states_in_hse06": [{"charge": "0", "unpaired_electrons": 1, "carriers": "on or beside the defect", "lowest_of_the_charges_tried_at_fermi_levels": "below 0.98 eV", "formation_energy_in_r2scan_ev": 3.0, "bonds_of_the_added_Mg": "O at 2.00, O at 2.04, O at 2.04, O at 2.14, O at 2.17, O at 2.19 Å", "atoms_with_most_spin": [{"atom": "O70", "spin": 0.8, "from_the_added_atom_angstrom": 2.1, "bonds": "Al at 1.91, Al at 1.95, Mg at 2.14 Å"}, {"atom": "O49", "spin": 0.13, "from_the_added_atom_angstrom": 3.9, "bonds": "Al at 1.76, Al at 1.84, Hf at 2.13 Å"}], "other_minima": [{"uncorrected_energy_over_this_in_hse06_ev": 0.23, "unpaired_electrons": 1}], "unpaired_electrons_tried_in_either_method": [1], "starts": {"HSE06": 3, "r²SCAN": 9}, "largest_force_ev_per_angstrom": 0.027, "relaxed_positions_of_atoms_that_moved_over_0.15_angstrom": {"Al4": [5.2, 6.68, 3.36], "Al13": [7.83, 7.53, 3.31], "O48": [9.66, 6.12, 1.4], "O70": [6.88, 6.02, 2.63], "O77": [7.15, 3.06, 1.21], "Mg112": [8.1, 4.87, 1.31]}}, {"charge": "−1", "unpaired_electrons": 0, "lowest_of_the_charges_tried_at_fermi_levels": "above 0.98 eV", "formation_energy_in_r2scan_ev": 3.3, "correction_included_in_hse06_ev": 0.13, "bonds_of_the_added_Mg": "O at 1.98, O at 2.01, O at 2.06, O at 2.08, O at 2.28, O at 2.35 Å", "unpaired_electrons_tried_in_either_method": [0], "starts": {"HSE06": 1, "r²SCAN": 7}, "largest_force_ev_per_angstrom": 0.02, "relaxed_positions_of_atoms_that_moved_over_0.15_angstrom": {"Al13": [7.79, 7.39, 3.47], "O48": [9.65, 6.14, 1.4], "O58": [4.59, 4.81, 0.52], "O70": [6.93, 6.08, 2.64], "O77": [7.15, 3.08, 1.24]}}]}